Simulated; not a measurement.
{"formula": "La2AuSn2", "space_group": "C2/m", "property": "surface energy and work function", "of": {"face": "(0 0 1)", "termination": "La, with Sn at 0.09 Å beneath it as cut"}, "method": {"name": "r²SCAN on a slab", "program": "dft", "known_error": "In our r²SCAN tests on four faces of Fe and Ni, work functions were 0.25 to 1.0 eV too low, and Fe's mean surface energy matched measurement; other magnets' are untested."}, "notes": ["The slab was started in the crystal's magnetic order, and no other was tried at the face.", "The surface stress is rough: in our test on one face of a metal, it went from 0.8 to 1.9 N/m with the mesh and the thickness.", "The slab is bare and stoichiometric. A learned potential (PET-OMat) chose its cut and starting positions, from which r²SCAN relaxed it. A reconstruction may have been missed, and no other thickness was tried.", "The values leave out spin–orbit coupling.", "The remaining notes are on the crystal's structure and ground state.", "r²SCAN can give a metal moments that are too large, or that the real one lacks, and can choose the wrong order."], "caution": "The crystal's structure or ground state is in some doubt; see the notes after the results.", "structure": {"cell": {"a": 11.612, "b": 4.766, "c": 11.561, "beta": 117.91}, "sites": [["La", "4i", 0.0101, 0, 0.3299], ["La", "4i", 0.1858, 0, 0.1079], ["Au", "4i", 0.277, 0, 0.66], ["Sn", "4i", 0.3537, 0, 0.4425], ["Sn", "4i", 0.4756, 0, 0.1169]], "relaxed_in": "r²SCAN", "starting_structure": "a calculated one from the Alexandria database", "slab": {"atoms": 20, "thickness_A": 20.4, "surface_cell": {"a": 4.77, "b": 6.28, "gamma": 67.7}}}, "values": {"surface_energy_J_per_m2": 0.8, "work_function_eV": 3.1, "tensile_surface_stress_averaged_over_directions_N_per_m": 1.5, "outer_atoms_move_out_from_slab_middle_A": {"La": -0.06}}, "ground_state": {"method": "r²SCAN", "program": "dft", "energy_above_hull_meV_per_atom": 36, "magnetic_order": "ferromagnetic", "kind_of_order_is_decided_in_this_method": false}, "notes_on_the_results": {"notes": ["The cut breaks 14.5 La–Sn (3.37 Å), 10.8 La–La (3.84 to 4.20 Å) and 3.6 Sn–Sn (3.01 Å) bonds per nm², for the two new faces together.", "Another cut of this face gives 0.78 J/m².", "The remaining notes are on the crystal's structure and ground state.", "The magnetic order is undecided, since the lowest states are too close to rank with confidence."]}, "run_times": {"this_property": ["The learned potential PET-OMat, first guess at the structure, which DFT may not use (10 atoms): 13 s on 4 vCPUs (AMD EPYC).", "The learned potential PET-OMat, screening and relaxations of candidate slabs, 3 runs (at most 96 atoms): from 29 s (1 face) to 3.3 min (14 faces) on 16 vCPUs (AMD EPYC), summing to 4.5 min.", "r²SCAN relaxation in a fixed cell, 4 runs (spin-polarised, cell with vacuum): from 2.5 min (20 atoms, 64 k-points, 8 steps) to 10 min (50 atoms, 16 k-points, 9 steps) on 16 vCPUs (Intel Xeon), summing to 22 min.", "r²SCAN single point, 7 runs (spin-polarised): from 61 s (20 atoms, 144 k-points, cell with vacuum) to 12 min (50 atoms, 25 k-points, cell with vacuum) on 16 vCPUs, summing to 31 min.", "Together these used 15 vCPU-hours.", "These runs were for 4 cuts of its faces together."]}}